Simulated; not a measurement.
{"formula": "YOs2", "space_group": "P6_3/mmc", "property": "relaxed structure and ground state", "method": {"name": "LDA", "program": "dft", "in_general": "The crystal is relaxed with density functional theory in a plane-wave PAW code, using LDA, the local density approximation, with spin. DFT starts from a learned potential's guess (PET-MAD or PET-OMat) where that lies near the starting structure, and from the starting structure too where the guess goes far. A few collinear magnetic orders are tried wherever a moment survives, and the relaxation keeps the starting symmetry unless such an order lowers it. All this is at 0 K, for perfectly ordered crystals, without zero-point energy, spin–orbit coupling, a Hubbard U or long-range dispersion forces.", "caveats": ["Its PAW files were made for PBE, and in tests two programs' LDA formation energies typically differed by 0.01 eV per atom, and by 0.02 in oxides."]}, "structure": {"cell": {"a": 5.221, "c": 8.748}, "sites": [["Y", "4f", "1/3", "2/3", 0.0654], ["Os", "2a", 0, 0, 0], ["Os", "6h", 0.829, 0.658, 0.25]], "relaxed_in": "LDA", "starting_structure": "a calculated one from the Materials Project", "before_relaxation": {"space_group": "P6_3/mmc", "cell": {"a": 5.278, "c": 8.931}, "sites": [["Y", "4f", "1/3", "2/3", 0.0657], ["Os", "2a", 0, 0, 0], ["Os", "6h", 0.8288, 0.6576, 0.25]]}}, "values": {"volume_Å3_per_atom": 17.21, "density_g_per_cm3": 15.1, "formation_energy_eV_per_atom": -0.295, "band_gap_eV": 0.0, "magnetic_order": "none"}, "notes_on_the_results": {"notes": ["Relaxed YOs₂: space group P6_3/mmc, 12 atoms in the primitive cell, 17.21 Å³ per atom, 15.10 g/cm³", "Neighbours: Y has 12 Os (9 at 3.07 and 3 at 3.13 Å) and 4 Y (3 at 3.22 and 1 at 3.23 Å). Os1 has 6 Os at 2.68 Å and 6 Y at 3.07 Å [icosahedron]. Os2 has 6 Os (2 at 2.54 and 4 at 2.68 Å) and 6 Y (4 at 3.07 and 2 at 3.13 Å) [icosahedron].", "Formation energy: −0.295 eV per atom, from hcp Y (space group P6_3/mmc) and hcp Os (space group P6_3/mmc).", "Magnetism: no moments. No lower state came from starting with parallel or opposed spins.", "Band gap (LDA): none, so it is a metal. The density of states at the Fermi level, averaged over about 0.1 eV, is 1.03 per eV per atom."]}, "run_times": {"this_calculation": ["LDA single point, 16 runs (12 atoms): from 6 s (196 k-points, light settings) to 64 s (196 k-points, spin-polarised, light settings) on 4 vCPUs, summing to 5.8 min.", "LDA single point, 2 runs (24 atoms, 96 k-points, spin-polarised, light settings): 13 s each on 16 vCPUs (AMD EPYC).", "LDA relaxation (12 atoms, 245 k-points, 7 steps): 41 s on 4 vCPUs (Intel Xeon).", "LDA single point with band energies (12 atoms, 320 k-points, bands at 125 k-points): 14 s on 4 vCPUs (AMD EPYC).", "Together these used 34 vCPU-minutes."]}}